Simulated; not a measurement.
{"formula": "CaGeO3", "space_group": "Pnma", "property": "the elastic constants, and the bulk, shear and Young's moduli, in HSE06", "method": {"name": "small strains in HSE06, starting from the crystal as relaxed in HSE06", "program": "dft", "run_in": "HSE06", "as_run": ["The DFT code strained the relaxed crystal in HSE06. Its stresses are corrected for a coarse k-mesh by runs of r²SCAN."], "in_general": "The crystal is relaxed in HSE06, with D3 dispersion if its ground state is in HSE06+D3 or has layers, chains or molecules, and strained slightly along each independent direction, in its magnetic order. Each cell's atoms are relaxed on a coarse k-mesh, and r²SCAN's change of stress on a fine one corrects for that, except in magnetic, correlated or nearly gapless insulators. The moduli are Hill's means at 0 K. The DFT code relaxes the crystal and each strained cell's atoms, and gives the stresses. Our own scripts combine them and fit the constants."}, "notes": ["The DFT code strained the relaxed crystal in HSE06. Its stresses are corrected for a coarse k-mesh by runs of r²SCAN."], "structure": {"cell": {"a": 5.282, "b": 7.441, "c": 5.256}, "sites": [["Ca", "4c", 0.0343, 0.25, 0.4932], ["Ge", "4a", 0, 0, 0], ["O", "4c", 0.4879, 0.25, 0.5668], ["O", "8d", 0.215, 0.5347, 0.714]], "relaxed_in": "HSE06", "starting_structure": "a calculated one from the Materials Project"}, "values": {"bulk_modulus_in_HSE06_in_GPa": 201, "shear_modulus_in_HSE06_in_GPa": 117, "Young's_modulus_in_HSE06_in_GPa": 294}, "notes_on_the_results": {"notes": ["Elastic constants in GPa (atoms relaxed under strains of about 1%, x along a and y in the plane of a and b): C₁₁ = 344, C₁₂ = 130, C₁₃ = 113, C₂₂ = 334, C₂₃ = 145, C₃₃ = 352, C₄₄ = 134, C₅₅ = 95.8, C₆₆ = 150.", "A polycrystal, by Hill's mean: bulk modulus 201 GPa, shear modulus 117 GPa, Young's modulus 294 GPa, Poisson's ratio 0.26.", "Held at HSE06's lattice and not its own, and with its atoms relaxed, r²SCAN gives a bulk modulus of 201 GPa and a shear modulus of 117 GPa."]}, "run_times": {"this_calculation": ["r²SCAN relaxation in a fixed cell for the elastic constants, 7 runs (20 atoms, 96 k-points): from 8 s (4 steps) to 24 s (5 steps) on 16 vCPUs, summing to 2.0 min.", "HSE06 relaxation in a fixed cell for the elastic constants, 6 runs (20 atoms, 24 k-points): from 16 s (2 steps) to 37 s (3 steps) on 16 vCPUs, summing to 2.5 min.", "r²SCAN single point for the elastic constants, 12 runs (20 atoms): from 4 s (24 k-points) to 10 s (96 k-points) on 4 vCPUs (AMD EPYC), summing to 87 s.", "Together these used 78 vCPU-minutes."]}}